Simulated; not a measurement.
{"formula": "KNOF2", "space_group": "Pnma", "property": "effective masses", "method": {"name": "r²SCAN without spin–orbit coupling or phonons, as the bare bands' conductivity masses, averaged over each edge's carriers at 300 K", "program": "The DFT code and BoltzTraP2 26.3.1"}, "notes": ["A carrier's mass is the harmonic mean over directions.", "The distance to the next band is the least at one k-point, among the states within 0.1 eV of the edge.", "Values are capped at 50 mₑ. A heavier mass is only rough, and the interpolation's noise can make it far too light.", "Coordinates of k are in the reciprocal axes of the conventional cell.", "The remaining notes are on the crystal's structure and ground state.", "The gap in r²SCAN is typically 20 to 30% too narrow, by our tests."], "caution": "Some of these results are doubtful; see the notes after them.", "structure": {"cell": {"a": 6.838, "b": 6.279, "c": 7.309}, "sites": [["K", "4c", 0.1152, 0.25, 0.1172], ["N", "4c", 0.0191, 0.25, 0.7117], ["O", "4c", 0.0485, 0.25, 0.5628], ["F", "8d", 0.1739, 0.0186, 0.8156]], "relaxed_in": "r²SCAN", "starting_structure": "a calculated one from the Materials Project"}, "values": {"electron_mass_mₑ": 7.6, "electron_masses_by_direction_mₑ": {"along c": 5.5, "along b": 7.1, "along a": 14}, "electron_density_of_states_mass_mₑ": 7.4, "effective_density_of_conduction_states_at_300_K_per_cm3": 5e+20, "conduction_bottom_at": "Γ", "distance_to_the_next_conduction_band_eV": 0.0, "hole_mass_mₑ": 21, "hole_masses_by_direction_mₑ": {"along b": 13, "along c": 18, "along a": "over 50"}, "hole_density_of_states_mass_mₑ": 34, "effective_density_of_valence_states_at_300_K_per_cm3": 4.9e+21, "valence_top_at": "near k = (0, 0.4, 0)", "distance_to_the_next_valence_band_eV": 0.0}, "ground_state": {"method": "r²SCAN", "program": "dft", "energy_above_hull_meV_per_atom": 0, "magnetic_order": "none"}, "notes_on_the_results": {"notes": ["Holes, whose edge lies at a point near k = (0, 0.4, 0): 13.3 mₑ along b, 17.5 along c and 70 along a, with a harmonic mean of 20.5. Their density-of-states mass, with all bands and valleys, is 33.6 mₑ. At the edge's own wavevector, the next band lies 0.02 eV lower. Among the states within 0.1 eV of the edge, that vertical distance falls to zero.", "The remaining notes are on the crystal's structure and ground state.", "The crystal's relaxation moved far from the starting structure."], "on_the_method": {"known_error": "We have no test on bands as narrow as its electrons' and holes', whose masses depend strongly on the functional, and whose real carriers often hop as small polarons."}}, "run_times": {"this_property": ["r²SCAN single point with band energies, 5 runs (20 atoms, 36 k-points): from 6 s (bands at 39 k-points) to 17 s (bands at 320 k-points) on 16 vCPUs (AMD EPYC), summing to 61 s.", "r²SCAN single point with band energies (20 atoms, 36 k-points, bands at 1 k-point): 9 s on 4 vCPUs (AMD EPYC).", "BoltzTraP2, band interpolation and Boltzmann transport (20 atoms, 16 bands, 396 irreducible k-points): 5 s on 4 vCPUs (AMD EPYC).", "Together these used 17 vCPU-minutes."]}}